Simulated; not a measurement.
{"step": "CH3CHC(O)CHCCHC* → CH2CHC(O)CHCCHC* + H*", "face": "Ru(0001)", "about": "Part of a network of reactions for the thermal atomic layer deposition of Ru on itself. The slab was cut from the crystal at rev-vdW-DF2's lattice (a = 2.711, c = 4.276 Å), and is 6.4 Å thick, with its lowest 50% of atoms held. In rev-vdW-DF2's tests of this slab with Cl, CO and an adatom, a finer k-mesh than the energies' moved an energy of adsorption by up to 0.01 eV (0.5%), a wider cell (where the site was the same) by 0.01 eV (0.6%), and more held layers by 0.07 eV (3.3%), where the percentages are of those energies' mean size.", "method": "Plane-wave PAW DFT in our DFT code. rev-vdW-DF2 made the structures and vibrations, from starts that learned potentials proposed, and r²SCAN+rVV10, optB88-vdW and RPBE are single points on those structures. optB88-vdW is close kin to rev-vdW-DF2, so their agreement shows little, and RPBE has no dispersion, so it binds large fragments too weakly. A star marks what is adsorbed. Each fragment is alone in its cell on a clean face, where a film that grows is crowded and rough. Energies are electronic, with no zero-point energy unless they say so. The slab is Ru64, with its lowest 32 atoms held, in a cell of 1.02 nm² by 22.5 Å, with a dipole correction. Its k-mesh is 2×2 shifted for structures and 3×3 shifted for energies, which are extrapolated from a Gaussian smearing of 0.2 eV. Each energy had a search for lower electronic states. rev-vdW-DF2's also tested for a magnet, and the other methods have spin only where it found one. Wavenumbers are with the slab held still, so by the reduced mass the stretch of a bond to one of its atoms is too low, by up to about half where that atom is much the lighter. Reactants and products are each at their lowest found, and apart, from runs that aren't among those timed here. Atoms count as bonded within 1.22 times the sum of their covalent radii plus 0.1 Å, and hollows of different stacking aren't told apart.", "search": "The learned potential PET-MAD began 18 scans and 40 guesses with the bonds half made, and refined the lowest, which it also tried at 24 other places. Another learned potential climbed from 32 copies of the lowest tops. DFT tried 2 of the lowest paths, and a lower one may exist. Moves between sites and conformers are taken to be faster than the step. One calculator jumped between all these structures, which is the likely cause of any warning on its trajectory's energy.", "known_errors": ["Against 15 barriers of small molecules on Ru, Rh, Ir and NiAl, derived from measurements (three are those of functionals that match molecular beams, one of them RPBE), the mean absolute error was 0.41 eV (46% of the mean size) in rev-vdW-DF2, 0.50 (55%) in r²SCAN+rVV10, 0.35 (39%) in optB88-vdW and 0.16 (18%) in RPBE. On average rev-vdW-DF2 put the 7 from the gas 0.56 eV (77%) too low, the 5 splittings on the surface 0.29 eV (31%) too low and the 3 recombinations 0.28 eV (22%) too high. In rev-vdW-DF2, 29 differences between them of over 0.2 eV (0.87 on average) were 58% off, and 86% had the right sign. So rev-vdW-DF2 missed our pass mark (0.2 eV and 25%, with differences under 50% off and 85% right in sign). RPBE met it. Trends between faces are barely tested. No measured case had a halogen, a precursor or a large ligand, or was on Mo or a silicide.", "A random 162 steps were searched again on PET-MAD alone, about three times as hard and from another seed. In rev-vdW-DF2 its top was over 0.1 eV lower (about 14% of a typical barrier) in 24, and that much higher in 11. Only 10 of the lower ones were converged saddles that lead to the products, and those were at most 0.5 eV lower.", "As a test of the program alone, VASP made r²SCAN+rVV10 single points on the same structures for 1099 steps of smaller fragments without spin. Its barriers differed from our DFT code's by a mean 0.004 eV (0.6% of their mean size), and by at most 0.03."], "outcome": "The top is a saddle that was converged on DFT's forces, with a negative curvature along its mode. DFT relaxations from its two sides gave the structures before and after it. Those could stop at 0.05 eV/Å, so either may be a shelf and no true minimum.", "top_above_the_reactants_eV": {"rev-vdW-DF2": 0.33, "r²SCAN+rVV10": 0.3, "optB88-vdW": 0.42, "RPBE": 0.44, "range": "0.14 eV, 38% of their mean size (0.12 eV without RPBE)"}, "reaction_energy_eV": {"rev-vdW-DF2": -0.52, "r²SCAN+rVV10": -0.64, "optB88-vdW": -0.38, "RPBE": -0.35, "range": "0.29 eV, 61% of their mean size (0.26 eV without RPBE)", "signs": "agree"}, "rates": {"about": "By transition-state theory, at kT/h over the highest in free energy of the top and the two sides, with no tunnelling, diffusion or count of equivalent paths. Where two fragments meet, a constant is per site, and is to be multiplied by both coverages. The adsorbate's atoms vibrate harmonically on a rigid slab, with imaginary modes and those under 50 cm⁻¹ raised to that, which understates the entropy of what is loosely bound.", "°C": [200, 300, 400], "forward": {"rev-vdW-DF2_zero_point_change_to_the_top_eV": -0.12, "rev-vdW-DF2_prefactor_over_the_top_at_300_°C_per_s": "5.0e+12", "log10_rate_constant_per_s": {"rev-vdW-DF2": [10.3, 10.8, 11.1], "r²SCAN+rVV10": [10.7, 11.1, 11.3], "optB88-vdW": [9.5, 10.1, 10.5], "RPBE": [9.2, 9.9, 10.3], "range": [1.5, 1.2, 1.0], "range_without_RPBE": [1.2, 1.0, 0.8]}}, "backward": {"rev-vdW-DF2_zero_point_change_to_the_top_eV": 0.03, "rev-vdW-DF2_prefactor_over_the_top_at_300_°C_per_s": "1.3e+13", "log10_rate_constant_per_s": {"rev-vdW-DF2": [3.6, 5.3, 6.5], "r²SCAN+rVV10": [2.7, 4.6, 5.9], "optB88-vdW": [4.3, 5.9, 7.0], "RPBE": [4.4, 5.9, 7.0], "range": [1.7, 1.3, 1.1], "range_without_RPBE": [1.6, 1.3, 1.1]}}}, "in_rev-vdW-DF2": {"apart": {"CH3CHC(O)CHCCHC*": "C to 3 Ru (×2); C to 1 Ru (×4); O to 1 Ru", "CH2CHC(O)CHCCHC*": "C to 3 Ru (×2); C to 1 Ru (×4); O to 1 Ru; C to 2 Ru", "H*": "H to 3 Ru"}, "along_the_path": {"before": {"eV_against_the_top_on_the_structures_mesh": -0.01, "parting_C11–H14_Å": 1.24, "bonded": "C to 3 Ru; C to 1 Ru (×5); C to 2 Ru; O to 1 Ru; H to 1 Ru"}, "top": {"eV_against_the_top_on_the_structures_mesh": 0.0, "parting_C11–H14_Å": 1.39, "bonded": "C to 3 Ru; C to 1 Ru (×5); C to 2 Ru; O to 1 Ru; H to 1 Ru"}, "after": {"eV_against_the_top_on_the_structures_mesh": -0.25, "parting_C11–H14_Å": 2.13, "bonded": "C to 3 Ru; C to 1 Ru (×5); C to 2 Ru; O to 1 Ru; H to 3 Ru"}}, "at_the_top": {"bonds_to_the_slab_Å": {"C1–Ru(s)": [1.99, 2.01, 2.09], "C2–Ru(s)": [2.21], "C4–Ru(s)": [2.1, 2.25], "C5–Ru(s)": [2.2], "C7–Ru(s)": [2.36], "O8–Ru(s)": [2.08], "C9–Ru(s)": [2.21], "C11–Ru(s)": [2.33], "H14–Ru(s)": [1.79]}, "own_bonds_Å": {"C1–C2": 1.44, "C2–C4": 1.44, "C4–C5": 1.46, "C5–C7": 1.44, "C7–O8": 1.32, "C7–C9": 1.47, "C9–C11": 1.45, "C11–H14": 1.39}, "bader_charge_e": -1.34, "bader_charges_e": {"C1": -0.51, "C2": -0.07, "C4": -0.25, "C5": -0.12, "C7": 0.61, "O8": -1.06, "C9": -0.12, "C11": -0.09}, "work_function_eV": {"clean": 5.3, "with_it": 4.53}, "d_band_centre_of_the_bonded_atoms_when_clean_eV": -1.46, "largest_move_of_a_slab_atom_Å": 0.21, "wavenumbers_cm-1": "479i 115 149 200 279 312 328 347 369 386 394 457 469 481 515 557 614 635 687 764 824 848 865 941 990 1053 1104 1111 1130 1166 1204 1268 1288 1324 1366 1400 1494 2995 3020 3021 3039 3087", "structure_Å": "C1 0.00 0.00 1.25; C2 0.85 -0.79 2.10; H3 1.45 -0.35 2.90; C4 1.05 -2.16 1.70; C5 2.21 -2.95 2.12; H6 2.05 -3.93 2.57; C7 3.56 -2.43 2.12; O8 3.85 -1.14 2.06; C9 4.67 -3.38 2.21; H10 4.42 -4.41 2.50; C11 6.00 -2.89 2.47; H12 6.70 -3.60 2.94; H13 6.06 -1.87 2.86; H14 6.78 -2.59 1.36; Ru(s) -1.36 -0.82 0.04; Ru(s) 1.48 -0.76 -0.01; Ru(s) 0.10 1.64 0.10; Ru(s) 0.07 -3.10 0.10; Ru(s) 2.79 -3.16 0.01; Ru(s) 4.15 -0.75 0.04; Ru(s) 5.56 -3.18 0.20"}}, "run_times": ["a search for a fragment's poses with the learned potential PET-MAD (78 atoms): 244 s on 16 vCPUs (AMD EPYC).", "a search for a step's saddles with the learned potential PET-MAD (78 atoms): 621 s on 16 vCPUs (AMD EPYC).", "rev-vdW-DF2 search for a saddle and its ends in our DFT code, with the learned potential PET-MAD choosing the steps (78 atoms): 328 s on 16 vCPUs (AMD EPYC).", "rev-vdW-DF2 relaxation of a slab in our DFT code (64 atoms): 29 s on 16 vCPUs (AMD EPYC).", "rev-vdW-DF2 single point on a slab in our DFT code, with a search for lower electronic states, 3 runs (64 to 78 atoms): 16 to 310 s each on 16 vCPUs (AMD EPYC).", "r²SCAN+rVV10 single point on a slab in our DFT code, with a search for lower electronic states, 2 runs (64 to 78 atoms): 130 to 156 s each on 16 vCPUs (AMD EPYC).", "optB88-vdW single point on a slab in our DFT code, with a search for lower electronic states, 2 runs (64 to 78 atoms): 32 to 42 s each on 16 vCPUs (AMD EPYC).", "RPBE single point on a slab in our DFT code, with a search for lower electronic states, 2 runs (64 to 78 atoms): 24 to 32 s each on 16 vCPUs (AMD EPYC).", "searches for saddles and their ends with a learned potential, and not DFT (78 atoms): 28 s on one shared H100.", "rev-vdW-DF2 force constants of an adsorbate by finite differences in our DFT code, 3 runs (78 atoms): 271 to 484 s each on 16 vCPUs (AMD EPYC)."]}